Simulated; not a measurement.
{"material": "TiAl(101) on TiO₂-ended BaTiO₃(001) (cubic perovskite structure)", "family": "metal films on oxides and halides", "design": {"metal": "TiAl(101)", "substrate": "BaTiO3(001):TiO2"}, "interface": "TiAl(101) on TiO₂-ended BaTiO₃(001) (cubic perovskite structure)", "metal_structure": "L1₀", "model": "A clean film on a clean face, at 0 K. It is strained to a common cell with at least six of its atoms to a layer, and never to a smaller one or a multiple of that, even where the two lattices match, so it usually meets the face at many different sites. The work of adhesion is the work to part them, or twice the metal's surface energy if that is less. The contact angle follows from it by the Young–Dupré equation.", "method": "r²SCAN+rVV10 with PAW at 450 eV, in the DFT code. The learned potential PET-MAD searched for the face's reconstruction and the film's placing, and DFT relaxed the lowest that it found, with the ceramic's lower half held and the film's outer layers rigid. There is no dipole correction. Each material's crystal and surface energy, and an insulator's band edges, were calculated once beforehand, and aren't among this design's timed runs.", "check_against_measurements": {"summary": "The work of adhesion was compared with published wetting, mostly read at second hand (Harding 1970, Ogino 1973, Li 1992, Gladkikh 2015, and others). Nearly all is of liquid drops, whose works were divided by 0.78, the median ratio of the liquids' measured tensions to the calculated surface energies. On 46 pairs, changes were 0.73 J/m² off, against 0.84 for predicting none, but changes of substrate alone were no better than predicting none, and Fe, Co and Ni on silica came out about 1 J/m² too low. So the least change is supported only for a change of metal. A single contact angle, fitted to all pairs, does better, at 0.60. Pairs that reacted in the laboratory were left out, though some are allowed here, such as Ti on MgO. The angle was not scored, and the height and the barrier are unchecked. Three pairs that were found later, on Y₂O₃ and BaTiO₃, were missed by 0.4 to 0.6 J/m², and leave those figures nearly as they are. Only 16 of the listed crystals were compared, so the rest are unchecked, as are films of Sb, Bi and compounds.", "properties": {"work of adhesion": {"bar": "missed, with an error in a change of 0.73 J/m² where at most 0.45 was allowed, and 73% of signs right where 80% were needed", "least_change_taken_as_resolved": "0.8 J/m²"}}, "failed": {"a work of adhesion's change between two substrates": "an error in a change of 0.68 J/m², against a bar of 0.45 and 0.60 for predicting no change"}}, "warnings": ["A barrier below about 1 eV may be no barrier at all, since r²SCAN's Fermi level stops near its own conduction edge, which lies up to 0.8 eV below HSE06's.", "There is no Hubbard U, and no spin unless the metal is a magnet, so electrons that pass to the oxide's cations are poorly described.", "The film is perfectly ordered, and none of its elements is let gather at a face. Its contact angle is only formal."], "caution": "Some of these results are doubtful; see the notes after them.", "work_of_adhesion_J_per_m2": 2.18, "work_to_part_J_per_m2": 2.18, "work_to_part_before_sides_relax_J_per_m2": 4.45, "work_to_part_by_PET_MAD_J_per_m2": 1.88, "given_back_as_sides_relax_J_per_m2": {"film": 0.72, "ceramic": 1.55}, "contact_angle_degrees": 86, "metal_surface_energy_J_per_m2": 2.05, "ceramic_surface_energy_mean_of_both_faces_J_per_m2": 1.28, "first_layer_above_highest_ceramic_atom_angstrom": 1.22, "first_layer_to_nearest_ceramic_atom": {"Al–Ba": {"least_angstrom": 4.59, "mean_angstrom": 4.87, "film_atoms": 6, "film_atoms_near_the_least": 5, "near_means_within_angstrom": 0.35}, "Al–O": {"least_angstrom": 1.88, "mean_angstrom": 2.45, "film_atoms": 6, "film_atoms_near_the_least": 3, "near_means_within_angstrom": 0.35}, "Al–Ti": {"least_angstrom": 2.68, "mean_angstrom": 2.86, "film_atoms": 6, "film_atoms_near_the_least": 6, "near_means_within_angstrom": 0.35}, "Ti–Ba": {"least_angstrom": 3.23, "mean_angstrom": 4.34, "film_atoms": 6, "film_atoms_near_the_least": 1, "near_means_within_angstrom": 0.35}, "Ti–O": {"least_angstrom": 2.04, "mean_angstrom": 2.14, "film_atoms": 6, "film_atoms_near_the_least": 6, "near_means_within_angstrom": 0.35}, "Ti–Ti": {"least_angstrom": 2.61, "mean_angstrom": 2.79, "film_atoms": 6, "film_atoms_near_the_least": 5, "near_means_within_angstrom": 0.35}}, "in_the_top_angstrom_of_a_cell_of_the_bare_face": "2 O and 1 Ti", "area_angstrom2": 79.3, "film_principal_strains": [-0.0063, -0.0392], "angle_as_laid_between_film_shortest_in_plane_bond_and_face_shortest_repeat_degrees": 14.0, "k_mesh": [5, 2, 1], "electron_barrier_with_HSE06_edges_eV": -0.16, "ceramic_HSE06_gap_on_its_mesh_eV": 3.25, "barrier_range_over_the_middle_atoms_eV": 1.17, "barrier_definition": "The bulk's HSE06 conduction edge, lined up on the electrostatic potential at the slab's middle atoms, less the slab's r²SCAN+rVV10 Fermi level. The range is the span of those atoms' line-ups. That span is between single sites of a thin, relaxed slab, and isn't the mean's error. In 173 test designs the innermost atoms alone moved the mean by at most about 0.25 eV.", "bulk_HSE06_and_r2SCAN_edges_seconds_on_16_CPUs": 14, "crystals": ["TiAl is indexed in P4/mmm, with a = 2.806 Å, c = 4.057 Å, as DFT relaxed it. It started from the Materials Project's entry mp-1953, which PET-MAD relaxed first."], "structure_relaxed_by_PET_MAD": {"cell_angstrom": [[3.982, 3.982, 0.0], [-7.965, 11.947, 0.0], [0.0, 0.0, 30.356]], "elements": ["Ba", "Ba", "Ba", "Ba", "Ba", "O", "O", "O", "O", "O", "Ti", "Ti", "Ti", "Ti", "Ti", "O", "O", "O", "O", "O", "O", "O", "O", "O", "O", "Ba", "Ba", "Ba", "Ba", "Ba", "O", "O", "O", "O", "O", "Ti", "Ti", "Ti", "Ti", "Ti", "O", "O", "O", "O", "O", "O", "O", "O", "O", "O", "Ba", "Ba", "Ba", "Ba", "Ba", "O", "O", "O", "O", "O", "Ti", "Ti", "Ti", "Ti", "Ti", "O", "O", "O", "O", "O", "O", "O", "O", "O", "O", "Ti", "Ti", "Ti", "Ti", "Ti", "Ti", "Al", "Al", "Al", "Al", "Al", "Al", "Ti", "Ti", "Ti", "Ti", "Ti", "Ti", "Al", "Al", "Al", "Al", "Al", "Al", "Ti", "Ti", "Ti", "Ti", "Ti", "Ti", "Al", "Al", "Al", "Al", "Al", "Al", "Ti", "Ti", "Ti", "Ti", "Ti", "Ti", "Al", "Al", "Al", "Al", "Al", "Al"], "positions_angstrom": [[-3.976, 7.972, 5.522], [-3.976, 11.954, 5.522], [0.006, 0.007, 5.522], [0.006, 3.989, 5.522], [0.006, 7.972, 5.522], [-1.995, 9.952, 5.5], [-5.978, 9.952, 5.5], [1.987, 1.987, 5.5], [1.987, 5.97, 5.5], [-1.995, 5.97, 5.5], [-1.978, 9.97, 7.386], [-5.96, 9.97, 7.386], [2.004, 2.006, 7.386], [2.004, 5.988, 7.386], [-1.978, 5.988, 7.386], [-3.99, 9.952, 7.413], [-3.99, 13.934, 7.413], [-0.008, 1.987, 7.413], [-0.008, 5.969, 7.413], [-0.008, 9.952, 7.413], [-1.995, 7.957, 7.413], [-1.995, 11.939, 7.413], [-5.978, 11.939, 7.413], [1.987, 3.974, 7.413], [-1.995, 3.974, 7.413], [-3.982, 7.965, 9.457], [-3.982, 11.947, 9.457], [0.0, 0.0, 9.457], [0.0, 3.982, 9.457], [0.0, 7.965, 9.457], [-1.991, 9.956, 9.457], [-5.974, 9.956, 9.457], [1.991, 1.991, 9.457], [1.991, 5.974, 9.457], [-1.991, 5.974, 9.457], [-2.014, 9.929, 11.341], [-6.0, 9.944, 11.457], [1.972, 1.995, 11.346], [1.973, 5.954, 11.396], [-2.039, 5.954, 11.408], [-3.932, 9.938, 11.479], [-3.981, 13.972, 11.481], [0.038, 2.004, 11.467], [0.024, 5.971, 11.496], [-3.98, 5.973, 11.463], [-1.984, 7.981, 11.476], [-1.986, 11.935, 11.476], [-5.95, 11.989, 11.475], [2.01, 3.989, 11.475], [-1.985, 3.993, 11.466], [-4.039, 7.962, 13.454], [-3.979, 11.95, 13.329], [-7.898, 11.968, 13.456], [-0.013, 3.978, 13.382], [-0.031, 7.945, 13.383], [-1.872, 9.902, 13.662], [-5.95, 9.968, 13.433], [1.905, 2.056, 13.653], [2.058, 5.979, 13.47], [-2.059, 5.965, 13.476], [-2.132, 9.793, 15.526], [-5.94, 9.979, 15.589], [-5.78, 14.115, 15.518], [1.78, 6.018, 15.409], [-1.908, 5.899, 15.463], [-4.001, 10.176, 15.42], [-3.893, 13.753, 15.398], [0.428, 1.939, 16.482], [-0.046, 5.928, 15.611], [-0.326, 9.926, 16.468], [-2.227, 7.8, 15.637], [-2.001, 11.891, 15.72], [-5.869, 12.013, 15.711], [2.262, 4.162, 15.627], [-2.036, 3.96, 15.527], [-5.221, 16.986, 17.682], [-2.51, 16.467, 17.7], [-7.963, 17.889, 17.773], [-9.357, 23.362, 17.72], [-6.657, 22.814, 17.778], [-11.894, 23.926, 16.573], [-4.591, 14.386, 18.078], [-9.944, 25.846, 18.22], [-3.362, 19.154, 17.905], [-8.545, 20.633, 17.901], [-5.962, 19.874, 17.597], [-7.348, 25.423, 18.089], [-2.246, 18.044, 20.238], [-11.496, 25.304, 20.275], [-4.884, 18.706, 20.148], [-6.135, 24.083, 20.215], [-7.49, 19.408, 20.163], [-8.78, 24.689, 20.308], [-4.182, 16.029, 20.164], [-9.488, 27.364, 20.252], [-6.836, 16.726, 20.155], [-8.139, 22.085, 20.157], [-5.506, 21.392, 20.132], [-10.776, 22.745, 20.253], [-5.699, 15.605, 22.548], [-11.009, 26.888, 22.548], [-4.372, 20.251, 22.548], [-9.682, 21.578, 22.548], [-7.026, 20.914, 22.548], [-8.354, 26.224, 22.548], [-3.708, 17.596, 22.548], [-9.018, 28.879, 22.548], [-6.363, 18.26, 22.548], [-7.69, 23.569, 22.548], [-5.035, 22.906, 22.548], [-10.345, 24.233, 22.548], [-5.27, 17.108, 24.856], [-2.614, 16.444, 24.856], [-7.924, 17.772, 24.856], [-9.252, 23.082, 24.856], [-6.597, 22.418, 24.856], [-11.907, 23.746, 24.856], [-4.606, 14.453, 24.856], [-9.916, 25.737, 24.856], [-3.278, 19.099, 24.856], [-8.588, 20.427, 24.856], [-5.933, 19.763, 24.856], [-7.261, 25.073, 24.856]]}, "structure_relaxed_by_DFT": {"cell_angstrom": [[3.982, 3.982, 0.0], [-7.965, 11.947, 0.0], [0.0, 0.0, 30.356]], "elements": ["Ba", "Ba", "Ba", "Ba", "Ba", "O", "O", "O", "O", "O", "Ti", "Ti", "Ti", "Ti", "Ti", "O", "O", "O", "O", "O", "O", "O", "O", "O", "O", "Ba", "Ba", "Ba", "Ba", "Ba", "O", "O", "O", "O", "O", "Ti", "Ti", "Ti", "Ti", "Ti", "O", "O", "O", "O", "O", "O", "O", "O", "O", "O", "Ba", "Ba", "Ba", "Ba", "Ba", "O", "O", "O", "O", "O", "Ti", "Ti", "Ti", "Ti", "Ti", "O", "O", "O", "O", "O", "O", "O", "O", "O", "O", "Ti", "Ti", "Ti", "Ti", "Ti", "Ti", "Al", "Al", "Al", "Al", "Al", "Al", "Ti", "Ti", "Ti", "Ti", "Ti", "Ti", "Al", "Al", "Al", "Al", "Al", "Al", "Ti", "Ti", "Ti", "Ti", "Ti", "Ti", "Al", "Al", "Al", "Al", "Al", "Al", "Ti", "Ti", "Ti", "Ti", "Ti", "Ti", "Al", "Al", "Al", "Al", "Al", "Al"], "positions_angstrom": [[-3.976, 7.972, 5.522], [-3.976, 11.954, 5.522], [0.006, 0.007, 5.522], [0.006, 3.989, 5.522], [0.006, 7.972, 5.522], [-1.995, 9.952, 5.5], [-5.978, 9.952, 5.5], [1.987, 1.987, 5.5], [1.987, 5.97, 5.5], [-1.995, 5.97, 5.5], [-1.978, 9.97, 7.386], [-5.96, 9.97, 7.386], [2.004, 2.006, 7.386], [2.004, 5.988, 7.386], [-1.978, 5.988, 7.386], [-3.99, 9.952, 7.413], [-3.99, 13.934, 7.413], [-0.008, 1.987, 7.413], [-0.008, 5.969, 7.413], [-0.008, 9.952, 7.413], [-1.995, 7.957, 7.413], [-1.995, 11.939, 7.413], [-5.978, 11.939, 7.413], [1.987, 3.974, 7.413], [-1.995, 3.974, 7.413], [-3.982, 7.965, 9.457], [-3.982, 11.947, 9.457], [0.0, 0.0, 9.457], [0.0, 3.982, 9.457], [0.0, 7.965, 9.457], [-1.991, 9.956, 9.457], [-5.974, 9.956, 9.457], [1.991, 1.991, 9.457], [1.991, 5.974, 9.457], [-1.991, 5.974, 9.457], [-1.99, 9.932, 11.355], [-5.977, 9.957, 11.406], [1.987, 2.02, 11.368], [2.001, 5.978, 11.395], [-2.004, 5.965, 11.401], [-3.967, 9.929, 11.475], [-3.989, 13.959, 11.471], [0.02, 1.999, 11.455], [-0.003, 5.968, 11.492], [-4.001, 5.96, 11.457], [-2.0, 7.966, 11.463], [-1.998, 11.931, 11.461], [-5.962, 11.954, 11.462], [2.0, 3.979, 11.46], [-1.992, 3.983, 11.454], [-4.037, 7.937, 13.414], [-3.988, 11.948, 13.269], [-7.898, 11.978, 13.421], [0.01, 3.995, 13.367], [-0.022, 7.946, 13.361], [-1.903, 9.894, 13.618], [-5.976, 9.937, 13.49], [1.926, 2.047, 13.597], [2.058, 5.985, 13.438], [-2.062, 5.965, 13.474], [-2.152, 9.748, 15.505], [-5.975, 9.935, 15.475], [-5.801, 14.169, 15.518], [1.83, 6.045, 15.377], [-1.875, 5.903, 15.446], [-4.026, 10.206, 15.385], [-3.93, 13.65, 15.414], [0.359, 1.956, 16.391], [-0.015, 5.961, 15.569], [-0.375, 9.904, 16.474], [-2.266, 7.804, 15.59], [-1.986, 11.87, 15.684], [-5.958, 11.962, 15.659], [2.251, 4.159, 15.525], [-2.031, 3.968, 15.513], [-5.253, 16.963, 17.604], [-2.533, 16.417, 17.593], [-7.976, 17.858, 17.721], [-9.413, 23.391, 17.66], [-6.703, 22.764, 17.727], [-11.963, 23.861, 16.495], [-4.611, 14.371, 18.023], [-9.938, 25.866, 18.153], [-3.364, 19.123, 17.844], [-8.608, 20.627, 17.874], [-5.96, 19.871, 17.585], [-7.365, 25.391, 18.053], [-2.228, 18.071, 20.198], [-11.476, 25.341, 20.246], [-4.864, 18.757, 20.088], [-6.13, 24.121, 20.156], [-7.468, 19.474, 20.086], [-8.789, 24.723, 20.284], [-4.176, 16.054, 20.086], [-9.477, 27.401, 20.175], [-6.826, 16.753, 20.091], [-8.131, 22.114, 20.115], [-5.487, 21.431, 20.095], [-10.769, 22.772, 20.19], [-5.678, 15.658, 22.488], [-10.988, 26.941, 22.488], [-4.35, 20.304, 22.488], [-9.66, 21.631, 22.488], [-7.005, 20.968, 22.488], [-8.333, 26.278, 22.488], [-3.687, 17.649, 22.488], [-8.996, 28.932, 22.488], [-6.342, 18.313, 22.488], [-7.669, 23.622, 22.488], [-5.014, 22.959, 22.488], [-10.324, 24.286, 22.488], [-5.248, 17.161, 24.796], [-2.593, 16.498, 24.796], [-7.903, 17.825, 24.796], [-9.231, 23.135, 24.796], [-6.576, 22.471, 24.796], [-11.886, 23.799, 24.796], [-4.584, 14.506, 24.796], [-9.894, 25.79, 24.796], [-3.257, 19.152, 24.796], [-8.567, 20.48, 24.796], [-5.912, 19.816, 24.796], [-7.239, 25.126, 24.796]]}, "notes_on_the_results": {"known_limit": "The size of a negative barrier is unsure. Such a value says only that this method finds no barrier, with r²SCAN+rVV10's Fermi level above even HSE06's bulk conduction edge. Electrons can then enter the ceramic and bend its bands over 1 to 3 nm, so the value depends on the depth at which it's read, which here is the middle of a thin slab. On TiO₂ and titanates, and less so on NaTaO₃ and WO₃, a negative value may come more from the line-up than from bending, as it depends on which atoms place the edge. Which atoms place the edge correctly wasn't established.", "warnings": ["The first layer has been pulled out of shape. For 1 of its 6 Ti, the nearest atom of the film's other layers is 4.00 Å away, against 2.79 Å as it was laid. Parting the film just behind that layer wasn't calculated.", "The ceramic's top, from which the height is taken, is at its highest O, and 1.02 Å above the bare face's. Of the atoms in its outer 1 Å, 6 of 10 O have risen by 0.13 to 1.03 Å and 4 of 5 Ti have risen by 0.13 to 0.20 Å. The rest have kept their heights within 0.1 Å.", "In every placing that PET-MAD tried, some atom left its layer, so this interface is not abrupt."]}, "run_times": ["search of a film's placings with PET-MAD (123 atoms): 215 s on 16 vCPUs (AMD EPYC).", "r²SCAN+rVV10 relaxation of a slab, 5 runs (48 to 123 atoms): 62 to 905 s each on 16 vCPUs (AMD EPYC, Intel Xeon).", "r²SCAN+rVV10 levels of a slab (123 atoms): 136 s on 16 vCPUs (Intel Xeon)."]}